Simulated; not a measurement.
{"series": "Guests making the same hops into vacancies of amorphous WSi₂, in which only the guest changes", "guest": "Mo", "host": "amorphous WSi₂", "what": "One Mo atom on a site of W, hopping into a vacancy of that site's element beside it. A real glass needn't diffuse by vacancies, which can close up, above all when it's warm.", "method": "Plane-wave PAW DFT in our DFT code, in neutral cells at the host's own lattice, with a Gaussian smearing of 0.1 eV and no vibrational terms. r²SCAN relaxed the atoms to about 0.025 eV/Å, and ran climbing-image elastic bands to 0.06, at the one k-point (¼, ¼, ¼) and without the program's default test that a top has only one unstable direction. Its energies are single points with a search for lower electronic states, on a shifted 2×2×2 mesh, with a smooth cutoff centred on 510 eV, and are extrapolated to no smearing. PBEsol and RPBE have the same structures, scaled to the host's volume in that functional, with no relaxation or search of their own, so a very low barrier can come out negative. They start from r²SCAN's state, or for a foreign guest from V to Ni afresh, with a moment on it.", "search": "The learned potential PET-MAD-S 1.6 tried 24 random vacancies, each with up to three of its nearest like atoms. 23 stayed open at both ends of a hop with a barrier, and each took its easiest such hop. r²SCAN ran 12 of them for the host's own atom, and these are among those that it confirmed. So they aren't a fair sample of all its sites, and probably favour that atom over a guest. A guest starts from that atom's band. The potential also relaxed three bowed paths for it, and r²SCAN ran the lowest that went another way, if that was about as low. Other neighbours' hops, and the vacancy's way back round the guest, weren't tried.", "definitions": "The substitution energy is that of exchanging a host atom for the guest, with both elements as reservoirs. It and the binding count from any lower state to which the host relaxed once its atom was put back (host_settled_by_eV). A vacancy's formation energy is against its own element too. The binding is positive where the guest makes the vacancy cheaper to form. The barrier is the path's top over its start. The activation over the host's own atom is the guest's barrier, less that atom's on the same hop and less the binding. An element's reference is its crystal, relaxed in each functional: body-centred cubic Mo; body-centred cubic W. A rate is (kT/h) exp(−barrier/kT), with that prefactor assumed, for a guest that is already at the start. It ignores the hop back, and so is no rate of diffusion. Neighbours lie within 0.45 Å of the sum of the two covalent radii. Charges and volumes are Bader's, and are null where the program warned of unstable basins at or beside the guest, and for Be, whose charges proved erratic. Moments are Hirshfeld's, and in a host that is otherwise no magnet a small one on the cell alone may be an artefact. atoms_near lists those within 3.6 Å of the guest, by their x, y and z from it in Å. band is at the one k-point, and gives each image's distance of the guest from its start in Å, and its energy in eV. Of the other bands, an unfinished one was usually stopped as too high, so its top is no saddle, and one to no well ends under 0.05 eV below its top. band's_warnings are the program's own codes. estimated_change_at_a_relaxed_volume_eV comes from the pressures and the bulk modulus, and isn't included in any value.", "lab_check": "This sort of host hasn't been checked. In metallic glasses, changes between guests in the main method's mean activation over the host's own atom missed those in measured activation energies of diffusion by 105% of their size.", "known_errors": "Sites differ, and one guest's barriers in one host scatter by a median 60% of their mean. A missed path leaves a barrier too high. Twice as many bowed paths from another seed moved 48 barriers by a mean of 0.000 eV (0.0% of their mean size). Going from the one k-point to the mesh moved 1309 barriers of voids and vacancies by a mean of 0.05 eV (5% of their mean size), and a 3×3×3 mesh then moved 16 voids' barriers by a mean of 0.02 eV (1% of their mean size). VASP's r²SCAN, on the same structures, differed from 23 barriers by a mean of 0.005 eV (0.5% of their mean size). The test of a top's order left 13 voids' barriers unchanged, 12 of them in metallic glasses. Three more, in trial cells of nitrides, gave no comparison, as the repeat found a lower start. No larger cell was tried.", "the_host": {"cells": "3 periodic cells with no surface, chosen from four or five for a low energy and no strong Bragg peak, though so small a cell can be partly ordered or demixed. Learned potentials quenched them from the melt (NEP89, under 1 GPa, at about 2 and 10 K/ps). The learned PET-MAD-S 1.6 annealed each briefly and kept whichever of 580 or more local disturbances, swaps of unlike atoms among them, lowered it, and r²SCAN relaxed it to about zero stress. Such a glass can still settle further, and a deposited film can be more porous, less pure or crystalline.", "atoms_in_a_cell": {"Si": 72, "W": 36}, "in_r²SCAN_without_spin": {"density_g_cm3": 9.02, "one_cell's_rough_bulk_modulus_GPa": 180, "states_at_the_Fermi_level_per_eV_and_atom": 0.32, "mean_Bader_charges_e": {"Si": -0.1, "W": 0.2}}}, "over_the_hops": {"on_W_sites": {"substitution_energy_eV": {"count": 4, "mean": {"r²SCAN": -0.46, "PBEsol": -0.45, "RPBE": -0.45}, "r²SCAN's_range": [-0.51, -0.41], "r²SCAN's_standard_error": 0.03, "methods'_agreement_beyond_0.05_eV": {"on_each_member's_sign": {"agree": 4, "disagree": 0}, "on_each_pair's_order": {"agree": 4, "disagree": 0, "too_close_to_tell": 2}}}, "binding_to_the_vacancy_eV": {"count": 4, "mean": {"r²SCAN": 0.03, "PBEsol": 0.02, "RPBE": 0.02}, "r²SCAN's_range": [-0.02, 0.1], "r²SCAN's_standard_error": 0.03, "methods'_agreement_beyond_0.05_eV": {"on_each_member's_sign": {"agree": 1, "disagree": 0, "too_close_to_tell": 3}, "on_each_pair's_order": {"agree": 3, "disagree": 0, "too_close_to_tell": 3}}}, "barrier_eV": {"count": 4, "mean": {"r²SCAN": 2.17, "PBEsol": 2.21, "RPBE": 2.09}, "r²SCAN's_range": [1.34, 2.83], "r²SCAN's_standard_error": 0.31, "methods'_agreement_beyond_0.05_eV": {"on_each_member's_sign": {"agree": 4, "disagree": 0}, "on_each_pair's_order": {"agree": 5, "disagree": 0, "too_close_to_tell": 1}}}, "activation_over_the_host's_own_atom_eV": {"count": 4, "mean": {"r²SCAN": -0.21, "PBEsol": -0.16, "RPBE": -0.16}, "r²SCAN's_range": [-0.29, -0.06], "r²SCAN's_standard_error": 0.05, "methods'_agreement_beyond_0.05_eV": {"on_each_member's_sign": {"agree": 3, "disagree": 0, "too_close_to_tell": 1}, "on_each_pair's_order": {"agree": 3, "disagree": 1, "too_close_to_tell": 2}}}}}, "hops": [{"hop": 1, "cell": 1, "between_sites_of": "W", "barrier_eV": {"r²SCAN": 2.83, "PBEsol": 2.74, "RPBE": 2.68}, "end_over_start_eV": {"r²SCAN": 1.22, "PBEsol": 1.14, "RPBE": 1.15}, "substitution_energy_eV": {"r²SCAN": -0.41, "PBEsol": -0.41, "RPBE": -0.41}, "binding_to_the_vacancy_eV": {"r²SCAN": 0.02, "PBEsol": 0.01, "RPBE": 0.02}, "activation_over_the_host's_own_atom_eV": {"r²SCAN": -0.29, "PBEsol": -0.14, "RPBE": -0.19}, "barrier_of_the_host's_own_atom_eV": {"r²SCAN": 3.1, "PBEsol": 2.87, "RPBE": 2.85}, "vacancy's_formation_energy_with_no_guest_eV": {"PBEsol": 0.67, "RPBE": 0.39}, "log10_of_the_hop's_rate_per_s": {"100 °C": {"r²SCAN": -25.4, "PBEsol": -24.1, "RPBE": -23.3, "spread": 2.1}, "400 °C": {"r²SCAN": -8.1, "PBEsol": -7.4, "RPBE": -6.9, "spread": 1.2}}, "in_r²SCAN": {"with_no_vacancy": {"distance_from_the_site_Å": 0.0, "neighbours": {"Si": {"count": 9, "shortest_Å": 2.5, "mean_Å": 2.58}, "W": {"count": 2, "shortest_Å": 2.98, "mean_Å": 3.19}}, "charge_e": 0.23, "volume_Å³": 14.7, "moment_μB": 0.0}, "at_the_start": {"neighbours": {"Si": {"count": 9, "shortest_Å": 2.49, "mean_Å": 2.57}, "W": {"count": 1, "shortest_Å": 3.4, "mean_Å": 3.4}}, "charge_e": 0.18, "volume_Å³": 15.4, "moment_μB": 0.0}, "at_the_top": {"neighbours": {"Si": {"count": 8, "shortest_Å": 2.43, "mean_Å": 2.66}, "W": {"count": 1, "shortest_Å": 3.53, "mean_Å": 3.53}}, "charge_e": 0.35, "volume_Å³": 16.3, "moment_μB": 0.0}, "moving_most_across_the_top": "the guest", "at_the_end": {"neighbours": {"Si": {"count": 9, "shortest_Å": 2.45, "mean_Å": 2.68}, "W": {"count": 2, "shortest_Å": 3.11, "mean_Å": 3.17}}, "charge_e": 0.26, "volume_Å³": 16.0, "moment_μB": 0.0}, "jump_Å": 2.56, "neighbours_left_behind": 6, "other_atoms_that_moved_over_1_Å": ["Si 1.1", "Si 1.1"], "band": [[0.0, 0.0], [0.0, 0.11], [0.1, 0.53], [0.0, 0.55], [0.0, 0.91], [0.3, 1.79], [1.0, 2.9], [1.8, 2.21], [2.3, 1.64], [2.6, 1.55], [2.6, 1.27]], "moved_with_spin": false, "rise_in_the_cell's_pressure_from_start_to_top_GPa": -0.21, "estimated_change_at_a_relaxed_volume_eV": {"barrier": 0.0}}}, {"hop": 2, "cell": 1, "between_sites_of": "W", "barrier_eV": {"r²SCAN": 2.24, "PBEsol": 2.35, "RPBE": 2.16}, "end_over_start_eV": {"r²SCAN": -1.64, "PBEsol": -1.42, "RPBE": -1.35}, "substitution_energy_eV": {"r²SCAN": -0.5, "PBEsol": -0.49, "RPBE": -0.49}, "binding_to_the_vacancy_eV": {"r²SCAN": -0.02, "PBEsol": -0.03, "RPBE": -0.03}, "activation_over_the_host's_own_atom_eV": {"r²SCAN": -0.06, "PBEsol": -0.04, "RPBE": -0.05}, "barrier_of_the_host's_own_atom_eV": {"r²SCAN": 2.32, "PBEsol": 2.43, "RPBE": 2.23}, "vacancy's_formation_energy_with_no_guest_eV": {"r²SCAN": 2.34, "PBEsol": 2.19, "RPBE": 1.98}, "log10_of_the_hop's_rate_per_s": {"100 °C": {"r²SCAN": -17.4, "PBEsol": -18.9, "RPBE": -16.3, "spread": 2.6}, "400 °C": {"r²SCAN": -3.7, "PBEsol": -4.5, "RPBE": -3.0, "spread": 1.5}}, "in_r²SCAN": {"with_no_vacancy": {"distance_from_the_site_Å": 0.0, "neighbours": {"Si": {"count": 8, "shortest_Å": 2.42, "mean_Å": 2.62}, "W": {"count": 5, "shortest_Å": 2.7, "mean_Å": 2.96}}, "charge_e": 0.18, "volume_Å³": 14.2, "moment_μB": 0.0}, "at_the_start": {"neighbours": {"Si": {"count": 8, "shortest_Å": 2.45, "mean_Å": 2.62}, "W": {"count": 4, "shortest_Å": 2.72, "mean_Å": 2.91}}, "charge_e": 0.18, "volume_Å³": 14.7, "moment_μB": 0.0, "atoms_near": "Si -1.23 -0.82 -1.95; Si -0.54 1.78 -1.59; Si 1.44 -1.51 -1.43; Si -0.04 -1.85 1.77; Si -0.95 2.21 1.05; Si -2.32 -1.35 0.42; W 1.17 0.89 2.29; Si 1.85 0.93 -1.84; Si 1.59 2.39 0.08; W 2.38 -1.46 0.90; W -2.80 0.91 -0.50; W -1.81 0.16 2.41"}, "at_the_top": {"neighbours": {"Si": {"count": 6, "shortest_Å": 2.38, "mean_Å": 2.51}, "W": {"count": 4, "shortest_Å": 3.03, "mean_Å": 3.17}}, "charge_e": 0.15, "volume_Å³": 16.5, "moment_μB": 0.0, "atoms_near": "Si 0.75 -0.28 2.25; Si -2.33 0.07 0.51; Si -0.70 0.75 -2.21; Si 1.91 -0.10 -1.57; Si 0.28 -2.42 0.47; Si -2.12 -1.62 -1.16; W 2.94 -0.22 0.70; W -1.37 1.48 2.30; W -2.10 2.25 -0.66; W 1.63 2.16 2.11; Si 0.07 3.13 -1.61; Si -0.38 3.43 0.91"}, "moving_most_across_the_top": "Si, 2.5 Å from the guest", "at_the_end": {"neighbours": {"Si": {"count": 11, "shortest_Å": 2.54, "mean_Å": 2.68}, "W": {"count": 1, "shortest_Å": 3.43, "mean_Å": 3.43}}, "charge_e": 0.28, "volume_Å³": 15.1, "moment_μB": 0.0}, "jump_Å": 3.04, "neighbours_left_behind": 7, "other_atoms_that_moved_over_1_Å": [], "band": [[0.0, 0.0], [0.1, 0.53], [0.4, 0.93], [0.1, 0.52], [0.0, 0.22], [0.3, 1.1], [0.7, 1.25], [1.4, 2.28], [2.0, 1.91], [2.7, -0.34], [3.0, -1.5]], "moved_with_spin": false, "rise_in_the_cell's_pressure_from_start_to_top_GPa": 0.4, "estimated_change_at_a_relaxed_volume_eV": {"barrier": 0.01}}}, {"hop": 3, "cell": 2, "between_sites_of": "W", "barrier_eV": {"r²SCAN": 1.34, "PBEsol": 1.52, "RPBE": 1.39}, "end_over_start_eV": {"r²SCAN": -0.4, "PBEsol": -0.51, "RPBE": -0.51}, "substitution_energy_eV": {"r²SCAN": -0.41, "PBEsol": -0.38, "RPBE": -0.39}, "binding_to_the_vacancy_eV": {"r²SCAN": 0.1, "PBEsol": 0.12, "RPBE": 0.11}, "activation_over_the_host's_own_atom_eV": {"r²SCAN": -0.19, "PBEsol": -0.2, "RPBE": -0.18}, "barrier_of_the_host's_own_atom_eV": {"r²SCAN": 1.42, "PBEsol": 1.6, "RPBE": 1.46}, "vacancy's_formation_energy_with_no_guest_eV": {"PBEsol": 1.51, "RPBE": 1.26}, "log10_of_the_hop's_rate_per_s": {"100 °C": {"r²SCAN": -5.2, "PBEsol": -7.7, "RPBE": -5.9, "spread": 2.5}, "400 °C": {"r²SCAN": 3.1, "PBEsol": 1.8, "RPBE": 2.8, "spread": 1.3}}, "in_r²SCAN": {"with_no_vacancy": {"distance_from_the_site_Å": 0.0, "neighbours": {"Si": {"count": 6, "shortest_Å": 2.48, "mean_Å": 2.6}, "W": {"count": 6, "shortest_Å": 2.65, "mean_Å": 3.06}}, "charge_e": 0.36, "volume_Å³": 15.1, "moment_μB": 0.0}, "at_the_start": {"neighbours": {"Si": {"count": 6, "shortest_Å": 2.38, "mean_Å": 2.52}, "W": {"count": 5, "shortest_Å": 3.01, "mean_Å": 3.16}}, "charge_e": 0.23, "volume_Å³": 15.9, "moment_μB": 0.0, "atoms_near": "Si 1.03 -0.50 -2.08; Si -0.05 -2.35 0.68; Si -2.45 0.14 -0.39; Si -0.59 2.31 0.81; Si 2.52 -0.18 0.66; Si 0.10 -0.30 2.67; W -2.15 -1.07 1.81; W 1.52 1.78 1.89; W -1.43 -0.56 -2.70; Si 0.59 2.86 -1.47; W -2.12 -2.37 -0.97; W -1.88 2.40 -1.42"}, "at_the_top": {"neighbours": {"Si": {"count": 9, "shortest_Å": 2.48, "mean_Å": 2.68}, "W": {"count": 3, "shortest_Å": 3.19, "mean_Å": 3.3}}, "charge_e": 0.26, "volume_Å³": 15.9, "moment_μB": 0.0, "atoms_near": "Si -1.23 -1.36 1.67; Si -0.86 -2.20 -0.89; Si 1.99 1.37 0.87; Si -0.38 1.15 2.27; Si 0.56 1.38 -2.11; Si 1.56 -2.19 0.23; Si 2.54 -0.49 -1.15; Si 1.02 -1.17 2.39; Si -2.42 1.76 -0.26; W -3.01 -0.74 -0.75; W -1.84 0.93 -2.59; Si -0.06 -0.68 -3.29; W -2.80 0.58 1.86"}, "moving_most_across_the_top": "the guest", "at_the_end": {"neighbours": {"Si": {"count": 8, "shortest_Å": 2.44, "mean_Å": 2.53}, "W": {"count": 3, "shortest_Å": 3.07, "mean_Å": 3.2}}, "charge_e": 0.1, "volume_Å³": 15.2, "moment_μB": 0.0}, "jump_Å": 2.71, "neighbours_left_behind": 6, "other_atoms_that_moved_over_1_Å": [], "band": [[0.0, 0.0], [0.3, 0.28], [1.0, 0.51], [1.3, 0.63], [1.4, 1.04], [1.8, 1.33], [2.1, 1.22], [2.4, 0.59], [2.5, 0.24], [2.7, -0.2], [2.7, -0.41]], "moved_with_spin": false, "rise_in_the_cell's_pressure_from_start_to_top_GPa": 0.22, "estimated_change_at_a_relaxed_volume_eV": {"barrier": 0.0}}}, {"hop": 4, "cell": 3, "between_sites_of": "W", "barrier_eV": {"r²SCAN": 2.26, "PBEsol": 2.23, "RPBE": 2.14}, "end_over_start_eV": {"r²SCAN": -0.15, "PBEsol": -0.02, "RPBE": -0.07}, "substitution_energy_eV": {"r²SCAN": -0.51, "PBEsol": -0.5, "RPBE": -0.5}, "binding_to_the_vacancy_eV": {"r²SCAN": -0.01, "PBEsol": -0.02, "RPBE": -0.02}, "activation_over_the_host's_own_atom_eV": {"r²SCAN": -0.29, "PBEsol": -0.24, "RPBE": -0.24}, "barrier_of_the_host's_own_atom_eV": {"r²SCAN": 2.56, "PBEsol": 2.48, "RPBE": 2.4}, "vacancy's_formation_energy_with_no_guest_eV": {"r²SCAN": 1.39, "PBEsol": 1.53, "RPBE": 1.28}, "log10_of_the_hop's_rate_per_s": {"100 °C": {"r²SCAN": -17.6, "PBEsol": -17.2, "RPBE": -16.0, "spread": 1.6}, "400 °C": {"r²SCAN": -3.8, "PBEsol": -3.5, "RPBE": -2.9, "spread": 0.9}}, "in_r²SCAN": {"with_no_vacancy": {"distance_from_the_site_Å": 0.0, "neighbours": {"Si": {"count": 9, "shortest_Å": 2.44, "mean_Å": 2.58}, "W": {"count": 3, "shortest_Å": 3.11, "mean_Å": 3.18}}, "charge_e": 0.18, "volume_Å³": 14.7, "moment_μB": 0.0}, "at_the_start": {"neighbours": {"Si": {"count": 9, "shortest_Å": 2.42, "mean_Å": 2.58}, "W": {"count": 2, "shortest_Å": 3.12, "mean_Å": 3.18}}, "charge_e": 0.17, "volume_Å³": 15.1, "moment_μB": 0.0, "atoms_near": "Si 1.97 -1.07 0.90; Si 0.73 0.71 2.24; Si -2.24 0.39 -1.02; Si -0.14 -2.42 -0.65; Si 1.12 -0.64 -2.18; Si 1.33 1.70 -1.33; Si -2.25 0.10 1.37; Si -0.70 -2.16 1.69; Si -0.85 2.60 -0.70; W -1.32 -1.24 -2.54; W 2.94 1.27 0.58"}, "at_the_top": {"neighbours": {"Si": {"count": 7, "shortest_Å": 2.31, "mean_Å": 2.54}, "W": {"count": 3, "shortest_Å": 2.93, "mean_Å": 3.31}}, "charge_e": 0.18, "volume_Å³": 16.5, "moment_μB": 0.6, "cell's_moment_μB": 0.6, "moment's_size_in_each_method_μB": {"r²SCAN": 0.6, "PBEsol": 0.0, "RPBE": 0.0}, "atoms_near": "Si 1.58 -0.71 1.52; Si -0.68 1.48 -1.84; Si -1.35 -1.05 -1.80; Si -2.04 -1.41 0.45; Si 1.48 -0.01 -2.15; Si 1.63 1.59 1.43; Si -0.70 -0.70 2.56; W 1.56 2.30 -0.94; Si -2.80 0.76 1.70; W 3.37 -0.31 -0.37; Si 2.22 -2.57 -0.17; Si -0.69 3.45 -0.34; Si -0.86 1.69 2.98; W -3.47 0.27 -0.90"}, "moving_most_across_the_top": "the guest", "at_the_end": {"neighbours": {"Si": {"count": 10, "shortest_Å": 2.45, "mean_Å": 2.67}, "W": {"count": 3, "shortest_Å": 3.33, "mean_Å": 3.37}}, "charge_e": 0.28, "volume_Å³": 15.3, "moment_μB": 0.0}, "jump_Å": 3.03, "neighbours_left_behind": 7, "other_atoms_that_moved_over_1_Å": [], "band": [[0.0, 0.0], [0.1, 0.27], [0.1, 1.44], [1.1, 1.41], [0.9, 1.64], [0.7, 1.76], [1.4, 0.94], [1.3, 1.89], [1.8, 2.32], [2.9, 0.25], [3.0, -0.18]], "moved_with_spin": false, "rise_in_the_cell's_pressure_from_start_to_top_GPa": 0.46, "estimated_change_at_a_relaxed_volume_eV": {"barrier": 0.01}}}], "run_times": ["r²SCAN relaxations and elastic bands in our DFT code, for a hop into a vacancy, 8 runs (107 atoms): 28 to 55 s each on one H200.", "searches for lower electronic states, and single points in r²SCAN, PBEsol and RPBE, in our DFT code, 14 runs (107 to 108 atoms): 21 to 77 s each on one H200.", "a search for paths on the learned potential PET-MAD-S 1.6, 4 runs (107 atoms): 885 to 1,271 s each on 4 vCPUs (AMD EPYC).", "r²SCAN relaxations in our DFT code, of a guest on the host's site, 4 runs (108 atoms): 98 to 133 s each on 8 vCPUs (AMD EPYC, Intel Xeon).", "r²SCAN relaxation of an element's crystal in our DFT code, 2 runs (1 atoms): 9 s each on 8 vCPUs (AMD EPYC).", "PBEsol relaxation of an element's crystal in our DFT code, 2 runs (1 atoms): 7 s each on 8 vCPUs (AMD EPYC).", "RPBE relaxation of an element's crystal in our DFT code, 2 runs (1 atoms): 6 to 8 s each on 8 vCPUs (AMD EPYC).", "searches for lower electronic states, and single points in r²SCAN, PBEsol and RPBE, in our DFT code (108 atoms): 27 s on one H100."]}